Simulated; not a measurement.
{"what": "the F 1s, Mo 3d and O 1s XPS lines at a defect", "defect": "interstitial F", "place": "1.7 Å from the electrode's outer plane at interface 1", "stack": "amorphous SiO₂ between Mo(110) electrodes with 1.8 more O per nm²", "series": ["XPS lines: Interstitials at interface 1, in a stack of amorphous SiO₂ between Mo(110) electrodes with 1.8 more O per nm², by the element"], "model": "The clean cell has 210 atoms and an area of 112 Å², with sides of 10.3 and 10.9 Å. It repeats the electrode and the oxide with no vacuum, so it's a shorted capacitor with two interfaces, whose outer planes of metal are 19.5 Å apart. The electrode is 5 atomic planes of bcc Mo(110). It has r²SCAN's lattice. The oxide has 2 O atoms beyond its formula for each interface. The learned potential PET-MAD melted the oxide and cooled it over 19 ps to its bulk's density, with springs that kept the electrode whole, the silica fully bonded and the layers from mixing. r²SCAN took the lowest of 2 such stacks, tried 14 local disturbances on it (none of the last round lowered it by over 0.06 eV), and relaxed its atoms and period. It is one model, and a real interface has many structures. A barrier comes from a straight line through the oxide's inner potentials, extended towards the metal, though in a glass they can bend. ", "method": "XPS binding energies by ΔSCF in VASP 6.6.1, with plane waves to 420 eV and PAW potentials, in the meta-GGA r²SCAN, the meta-GGA LAK and the GGA PBEsol, each self-consistent. A binding energy is the total energy with one core electron taken from one atom, less the ground state's, with the atoms held. The valence electrons relax about the hole. The hole is spherical and has no spin, and the other core electrons are frozen, so there are no multiplets, spin–orbit splittings, satellites or widths. The structures were relaxed beforehand in our DFT code's r²SCAN. The runs have the one k-point (¼, ¼, 0), 0.2 eV of Gaussian smearing and no spin. The electron goes to the Fermi level, so the cell stays neutral. The hole's periodic images are removed by this study's own model of a Gaussian charge between grounded plates, with the oxide's calculated optical permittivity. The metal's electrons screen the hole, partly on its own atom, whose gain is counted in the bands within about 1 eV of the Fermi level. Holes are made only in the metal and within about 5.5 Å of it, since in so small a cell a further one and its images can pull the oxide's conduction band down to the Fermi level. The defect has the lowest form that a search found near its site, from starts that were built by rule or proposed by learned potentials. It's named as it was built, and its bonds show what it became. Only a few of the added and near atoms have a hole. Most near ones were picked for a bond to an added atom or for the largest change of their potential in our DFT code, so they aren't typical. The Fermi level sets its charge. Its own images are removed by that model too, with the static permittivity and a charge that is fitted to the far atoms' levels. The PAW files are F, Mo_sv, O and Si_GW. Where mixing didn't settle, a run went on by direct minimisation, and any error from FEXCP is that first try's.", "known_errors": "Against measurements, this study's HSE06 values (r²SCAN's at metals) were off on average by 0.32 eV (28.4%) in 55 shifts of atoms at interfaces or defects (with the right sign in 50 of the 51 of 0.3 eV or more), 0.33 eV (12.1%) in 16 shifts between layers (with the right sign in 16 of the 16 of 0.3 eV or more) and 0.42 eV (42% of a typical shift of 1 eV) in 38 lines counted from another element's or from a metal's Fermi level. Our marks are 25% with nine right signs in ten for each of the first two groups, and 0.5 eV for the third. By those, the first misses. Without GeO₂'s values, whose miss led us to change Ge's PAW file, the first group was 0.29 eV (26.6%) off, and the first misses. 49 more measured values have no calculated one. A measured peak's assignment to a bonding is itself often inferred, and some were measured on another shell, as Ga's and Ge's 3d. Of the shifts in the first two groups, O's 12 were 0.50 eV (32.1%) off. As a test of the frozen core, HSE06's shifts between gas molecules were set against all-electron ΔSCF in PySCF: F 1s was, on average over 9 shifts, 0.05 eV (3%) off, mostly too large; Mo 3d was, in one shift, 0.33 eV (7%) too large; O 1s was, on average over 15 shifts, 0.02 eV (1%) off. The oxide's binding energies include this model's interface dipole, and are probably too high: against 18 measurements, such stacks' barriers for electrons in our DFT code's HSE06 were 0.8 eV off on average (25%) with oxidised interfaces and 1.3 eV (42%) with stoichiometric ones, mostly too low. In r²SCAN, in two stacks on Ru, a 4 × 4 mesh of k-points lowered the metal's line by 0.12 to 0.13 eV, which can be most of a metal atom's shift, and six of the oxide's by up to 0.06 eV (6% of a shift of 1 eV). In four stacks, twice the area moved eight of the oxide's lines by −0.07 to +0.12 eV. It raised most those whose hole draws part of an electron into the oxide, as happens where the barrier is low. ", "conventions": "A shift is positive where the binding energy is higher, and counts from a layer's mean line in the clean stack: Mo 3d from that of the electrode and O 1s from that of the amorphous SiO₂. A mean line is that of the layer's regular inner atoms, with their mean initial state and the mean screening of up to three of them. In the oxide they are those 3 to 5.5 Å from the metal, which screens them more than it would a thick film, and so unevenly that this zero is uncertain by a few tenths of an eV. A shift's initial-state part is that of the core's Kohn–Sham level in the ground state, and its final-state part is the rest, which comes from how the hole is screened. Each binding energy is calculated as a difference from the same line in a gas, and put on an absolute scale by the measured F 1s at 694.23 eV in HF (as given in Huang, J. Chem. Theory Comput., 20, 7990, 2024), Mo 3d₅/₂ at 233.9 eV in Mo(C₅H₅)₂H₂ (as given in Wiebelhaus, Inorg. Chem.) and O 1s at 539.9 eV in H₂O (as given in Huang, J. Chem. Theory Comput., 20, 7990, 2024). A shift uses no measured value. Bader charges are our DFT code's, in r²SCAN, without the hole. Atoms keep their numbers in the clean stack. A depth counts from the plane that divides two layers, which an interface's own atoms can lie on either side of. Added atoms follow the last. A change is an atom's binding energy with the defect, less its own in the clean stack. Places in Å count from the defect's centre, with z across the layers.", "mean_lines_of_the_clean_stack": [{"line": "Mo 3d", "layer": "electrode", "inner_atoms": 16, "of_which_a_hole_counts_in_the_mean": 1, "shift_eV": "the zero", "Mo 3d₅/₂ binding energy from the Fermi level, eV": {"r²SCAN": 228.07, "LAK": 228.12, "PBEsol": 228.13}, "standard_deviation_of_their_initial_state_shifts_in_PBEsol_eV": 0.02}, {"line": "O 1s", "layer": "amorphous SiO₂", "inner_atoms": 30, "of_which_a_hole_counts_in_the_mean": 3, "shift_eV": "the zero", "O 1s binding energy from the Fermi level, eV": {"r²SCAN": 532.41, "LAK": 532.46, "PBEsol": 532.4}, "standard_deviation_of_their_initial_state_shifts_in_PBEsol_eV": 0.21, "part of the line that is screening by the other layers, in the continuum model, eV": -0.65}], "the_same_atoms_in_the_clean_stack": [{"atom": "Mo80", "place": "in the electrode's outer plane at interface 1", "bonds_angstrom": {"O165": 2.213, "Mo64": 2.598, "Mo79": 2.668, "Mo76": 2.718, "Mo71": 2.747, "Mo49": 2.762, "Mo59": 3.083, "Mo54": 3.119, "Mo65": 3.195}, "bader_charge": 0.21, "Mo 3d shift, eV": {"r²SCAN": -0.09, "LAK": -0.11, "PBEsol": -0.09}, "parts_of_PBEsol's_shift_eV": {"initial_state": 0.08, "final_state": -0.17}, "Mo 3d₅/₂ binding energy from the Fermi level, eV": {"r²SCAN": 227.98, "LAK": 228.01, "PBEsol": 228.04}}, {"atom": "Mo76", "place": "in the electrode's outer plane at interface 1", "bonds_angstrom": {"Mo59": 2.592, "Mo65": 2.614, "Mo50": 2.648, "Mo77": 2.695, "Mo80": 2.718, "Mo72": 2.941, "Mo49": 3.038, "Mo79": 3.076, "Mo60": 3.095, "Mo66": 3.138}, "bader_charge": 0.01, "Mo 3d shift, eV": {"r²SCAN": -0.26, "LAK": -0.27, "PBEsol": -0.26}, "parts_of_PBEsol's_shift_eV": {"initial_state": -0.13, "final_state": -0.13}, "Mo 3d₅/₂ binding energy from the Fermi level, eV": {"r²SCAN": 227.81, "LAK": 227.85, "PBEsol": 227.86}}, {"atom": "O201", "place": "4.2 Å into the amorphous SiO₂ from the electrode's outer plane at interface 1", "bonds_angstrom": {"Si144": 1.624, "Si133": 1.626}, "bond_angles_degrees": [126], "bader_charge": -1.68, "O 1s shift, eV": {"r²SCAN": 0.07, "LAK": 0.07, "PBEsol": 0.08}, "parts_of_PBEsol's_shift_eV": {"initial_state": -0.28, "final_state": 0.36}, "O 1s binding energy from the Fermi level, eV": {"r²SCAN": 532.48, "LAK": 532.52, "PBEsol": 532.49}, "its_gain_of_electrons_with_the_hole_in_r²SCAN": 0.0}], "with_the_defect": [{"place": "1.7 Å into the amorphous SiO₂ from the electrode's outer plane at interface 1", "new_bonds_angstrom": {"Mo7–O154": 2.28, "Mo11–O122": 2.55, "Mo76–F211": 2.14, "Mo80–F211": 2.14}, "atoms_with_a_hole": [{"atom": "F211", "which": "added", "place": "1.7 Å into the amorphous SiO₂ from the electrode's outer plane at interface 1", "bonds_angstrom": {"Mo76": 2.138, "Mo80": 2.144}, "bond_angles_degrees": [81], "bader_charge": -0.73, "F 1s binding energy from the Fermi level, eV": {"r²SCAN": 683.94, "LAK": 683.96, "PBEsol": 684.01}, "its_gain_of_electrons_with_the_hole_in_r²SCAN": -0.03}, {"atom": "Mo80", "which": "bonded to the added F", "place": "in the electrode's outer plane at interface 1", "bonds_angstrom": {"F211": 2.144, "O165": 2.217, "Mo71": 2.653, "Mo64": 2.686, "Mo67": 2.73, "Mo49": 2.765, "Mo79": 2.849, "Mo54": 3.097, "Mo59": 3.138, "Mo65": 3.175}, "bader_charge": 0.47, "Mo 3d shift, eV": {"r²SCAN": 0.18, "LAK": 0.14, "PBEsol": 0.18}, "parts_of_PBEsol's_shift_eV": {"initial_state": 0.38, "final_state": -0.2}, "Mo 3d₅/₂ binding energy from the Fermi level, eV": {"r²SCAN": 228.25, "LAK": 228.26, "PBEsol": 228.31}, "change_eV": {"r²SCAN": 0.27, "LAK": 0.25, "PBEsol": 0.27}, "parts_of_PBEsol's_change_eV": {"initial_state": 0.3, "final_state": -0.03}}, {"atom": "Mo76", "which": "bonded to the added F", "place": "in the electrode's outer plane at interface 1", "bonds_angstrom": {"F211": 2.138, "Mo59": 2.636, "Mo77": 2.637, "Mo65": 2.692, "Mo50": 2.734, "Mo72": 2.898, "Mo60": 3.117, "Mo49": 3.122, "Mo66": 3.129, "Mo79": 3.153}, "bader_charge": 0.27, "Mo 3d shift, eV": {"r²SCAN": 0.0, "LAK": -0.01, "PBEsol": -0.02}, "parts_of_PBEsol's_shift_eV": {"initial_state": 0.15, "final_state": -0.17}, "Mo 3d₅/₂ binding energy from the Fermi level, eV": {"r²SCAN": 228.07, "LAK": 228.11, "PBEsol": 228.11}, "change_eV": {"r²SCAN": 0.26, "LAK": 0.26, "PBEsol": 0.25}, "parts_of_PBEsol's_change_eV": {"initial_state": 0.28, "final_state": -0.03}}, {"atom": "O201", "which": "3.4 Å from the defect's centre", "place": "4.2 Å into the amorphous SiO₂ from the electrode's outer plane at interface 1", "bonds_angstrom": {"Si144": 1.622, "Si133": 1.624}, "bond_angles_degrees": [126], "bader_charge": -1.68, "O 1s shift, eV": {"r²SCAN": 0.03, "LAK": 0.02, "PBEsol": 0.06}, "parts_of_PBEsol's_shift_eV": {"initial_state": -0.34, "final_state": 0.4}, "O 1s binding energy from the Fermi level, eV": {"r²SCAN": 532.44, "LAK": 532.48, "PBEsol": 532.46}, "its_gain_of_electrons_with_the_hole_in_r²SCAN": 0.0, "change_eV": {"r²SCAN": -0.04, "LAK": -0.05, "PBEsol": -0.03}, "parts_of_PBEsol's_change_eV": {"initial_state": -0.06, "final_state": 0.03}}], "near_atoms_angstrom": {"F211": [0.0, 0.0, 0.0], "Mo76": [-1.25, 0.56, -1.64], "Mo80": [1.43, -0.12, -1.59], "O193": [-0.33, 2.75, 0.07], "Mo65": [-1.02, -2.12, -1.79], "O165": [3.04, 0.26, -0.11], "O182": [1.19, -2.93, 0.37], "O152": [2.11, 1.39, 2.08], "Mo79": [1.05, 2.71, -1.62], "Si114": [2.96, 0.14, 1.53], "O201": [-1.82, -1.44, 2.52], "O173": [2.47, -1.32, 1.97], "Mo71": [1.51, -2.77, -1.54], "O106": [-0.1, 2.43, 2.83], "Si85": [1.73, -2.77, 1.87], "Si175": [-0.29, 3.45, 1.54], "Mo49": [0.18, -1.13, -3.84]}, "PBEsol's initial-state changes of the near atoms' lines, with no hole, eV": {"Mo76 3d": 0.28, "Mo80 3d": 0.3, "O193 1s": -0.02, "Mo65 3d": -0.05, "O165 1s": -0.01, "O182 1s": -0.01, "O152 1s": -0.05, "Mo79 3d": 0.0, "Si114 2p": -0.03, "O201 1s": -0.06, "O173 1s": -0.04, "Mo71 3d": 0.01, "O106 1s": -0.03, "Si85 2p": -0.02, "Si175 2p": -0.01, "Mo49 3d": 0.02}}], "agreement_of_the_functionals_on_the_changes": {"margin": 0.1, "all methods": {"on_each_atom's_sign": {"agree": 2, "disagree": 0, "too_close_to_tell": 1}, "on_each_pair's_order": {"agree": 2, "disagree": 0, "too_close_to_tell": 1}}, "LAK against r²SCAN": {"on_each_atom's_sign": {"agree": 2, "disagree": 0, "too_close_to_tell": 1}, "on_each_pair's_order": {"agree": 2, "disagree": 0, "too_close_to_tell": 1}, "mean_difference": -0.01, "mean_absolute_difference_as_percent_of_the_mean_size": 5.3, "mean_absolute_difference_in_changes_between_atoms_as_percent_of_their_mean_size": 6.5}, "PBEsol against r²SCAN": {"on_each_atom's_sign": {"agree": 2, "disagree": 0, "too_close_to_tell": 1}, "on_each_pair's_order": {"agree": 2, "disagree": 0, "too_close_to_tell": 1}, "mean_difference": 0.0, "mean_absolute_difference_as_percent_of_the_mean_size": 3.5, "mean_absolute_difference_in_changes_between_atoms_as_percent_of_their_mean_size": 6.5}}, "median minutes for one hole on 32 CPUs, with each functional starting from the last one's orbitals": {"PBEsol": 8.1, "r²SCAN": 4.9, "LAK": 4.6}, "run_times": ["single points of the ground state in VASP, in PBEsol, then r²SCAN, then LAK, 2 runs (210 to 211 atoms): 957 to 1,301 s each on 32 vCPUs (AMD EPYC, Intel Xeon).", "single points with a core hole in VASP, in PBEsol, then r²SCAN, then LAK, 10 runs (210 to 211 atoms): 793 to 1,585 s each on 32 vCPUs (AMD EPYC, Intel Xeon)."]}